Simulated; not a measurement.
{"formula": "BaYMgNbO6", "space_group": "P1", "property": "Raman spectrum", "method": {"name": "harmonic modes at Γ, from force constants, Born charges and Raman tensors by perturbation theory in r²SCAN, with Placzek's formula for a powder's areas at 532 nm and 300 K, off resonance", "program": "The DFT code, with our own scripts for the modes, their symmetries and their areas", "known_error": "In our tests on 40 insulators, half of 110 measured Raman lines were met within 1.4%, and nine in ten within 7%; the line of largest area was the one that is measured strongest in 8 of 10 crystals (whose spectra we took from memory), and no efficiency was set against a measured one."}, "notes": ["Strongest means of largest area. Widths aren't calculated, and a narrow line may stand taller.", "Only a few kinds of bond are examined in naming a mode's motion, so it may also stretch others.", "Stability away from Γ wasn't calculated.", "The remaining notes are on the crystal's structure and ground state.", "In a wide-gap oxide of Ti, V, Nb, Ta, Mo or W, the gap in r²SCAN is typically 0 to 15% below the measured edge of absorption, by our tests."], "structure": {"cell": {"a": 5.632, "b": 5.629, "c": 5.639, "alpha": 90.72, "beta": 118.94, "gamma": 119.8}, "sites": [["Ba", "1a", 0, 0, 0], ["Y", "1a", 0.003, 0.5294, 0.4745], ["Mg", "1a", 0.5039, 0.2551, 0.7528], ["Nb", "1a", 0.5042, 0.7502, 0.2547], ["O", "1a", 0.0132, 0.5259, 0.0676], ["O", "1a", 0.4436, 0.901, 0.9331], ["O", "1a", 0.4495, 0.5404, 0.5339], ["O", "1a", 0.5078, 0.4574, 0.0699], ["O", "1a", 0.6213, 0.1138, 0.4898], ["O", "1a", 0.9969, 0.9389, 0.4874]], "relaxed_in": "r²SCAN", "starting_structure": "a calculated one from the Alexandria database"}, "values": {"lines_allowed_by_symmetry": 27, "strongest_line_cm-1": 751, "strongest_line_percent_of_area": 27, "strongest_line_efficiency_1e-9_per_cm_per_sr": 160, "total_efficiency_1e-9_per_cm_per_sr": 610, "lines": [{"frequency_cm-1": 139, "symmetry": "A", "area_percent_of_strongest": 20, "kinetic_energy_and_motion": "Ba 47%, Y 44%"}, {"frequency_cm-1": 149, "symmetry": "A", "area_percent_of_strongest": 13, "kinetic_energy_and_motion": "Ba 64%, Y 24%"}, {"frequency_cm-1": 157, "symmetry": "A", "area_percent_of_strongest": 9, "kinetic_energy_and_motion": "O 35%, Ba 34%, Y 19%"}, {"frequency_cm-1": 167, "symmetry": "A", "area_percent_of_strongest": 22, "kinetic_energy_and_motion": "O 52%, Ba 29%"}, {"frequency_cm-1": 171, "symmetry": "A", "area_percent_of_strongest": 10, "kinetic_energy_and_motion": "O 45%, Y 23%, Ba 19%"}, {"frequency_cm-1": 192, "symmetry": "A", "area_percent_of_strongest": 8, "kinetic_energy_and_motion": "O 41%, Y 40%, Nb 16%"}, {"frequency_cm-1": 205, "symmetry": "A", "area_percent_of_strongest": 21, "kinetic_energy_and_motion": "O 72%, Y 17%"}, {"frequency_cm-1": 220, "symmetry": "A", "area_percent_of_strongest": 10, "kinetic_energy_and_motion": "Y 50%, Nb 22%"}, {"frequency_cm-1": 262, "symmetry": "A", "area_percent_of_strongest": 4, "kinetic_energy_and_motion": "O 77%"}, {"frequency_cm-1": 270, "symmetry": "A", "area_percent_of_strongest": 2, "kinetic_energy_and_motion": "O 94%"}, {"frequency_cm-1": 283, "symmetry": "A", "area_percent_of_strongest": 5, "kinetic_energy_and_motion": "Mg 55%, O 34%; stretches Mg–O"}, {"frequency_cm-1": 296, "symmetry": "A", "area_percent_of_strongest": 5, "kinetic_energy_and_motion": "Mg 51%, O 45%; stretches Mg–O"}, {"frequency_cm-1": 305, "symmetry": "A", "area_percent_of_strongest": 11, "kinetic_energy_and_motion": "O 93%"}, {"frequency_cm-1": 327, "symmetry": "A", "area_percent_of_strongest": 2, "kinetic_energy_and_motion": "O 60%, Nb 22%, Mg 17%"}, {"frequency_cm-1": 337, "symmetry": "A", "area_percent_of_strongest": 3, "kinetic_energy_and_motion": "Nb 37%, O 36%, Mg 26%"}, {"frequency_cm-1": 348, "symmetry": "A", "area_percent_of_strongest": 4, "kinetic_energy_and_motion": "O 62%, Mg 19%, Nb 18%"}, {"frequency_cm-1": 359, "symmetry": "A", "area_percent_of_strongest": 11, "kinetic_energy_and_motion": "O 71%, Mg 20%"}, {"frequency_cm-1": 367, "symmetry": "A", "area_percent_of_strongest": 3, "kinetic_energy_and_motion": "Mg 58%, Nb 24%, O 17%"}, {"frequency_cm-1": 422, "symmetry": "A", "area_percent_of_strongest": 32, "kinetic_energy_and_motion": "O 98%"}, {"frequency_cm-1": 435, "symmetry": "A", "area_percent_of_strongest": 26, "kinetic_energy_and_motion": "O 98%"}, {"frequency_cm-1": 457, "symmetry": "A", "area_percent_of_strongest": 20, "kinetic_energy_and_motion": "O 98%"}, {"frequency_cm-1": 495, "symmetry": "A", "area_percent_of_strongest": 8, "kinetic_energy_and_motion": "O 95%; stretches Nb–O"}, {"frequency_cm-1": 498, "symmetry": "A", "area_percent_of_strongest": 17, "kinetic_energy_and_motion": "O 99%; stretches Nb–O"}, {"frequency_cm-1": 538, "symmetry": "A", "area_percent_of_strongest": 2, "kinetic_energy_and_motion": "O 94%; stretches Nb–O"}, {"frequency_cm-1": 559, "symmetry": "A", "area_percent_of_strongest": 3, "kinetic_energy_and_motion": "O 94%; stretches Nb–O"}, {"frequency_cm-1": 586, "symmetry": "A", "area_percent_of_strongest": "<1", "kinetic_energy_and_motion": "O 97%; stretches Nb–O"}, {"frequency_cm-1": 751, "symmetry": "A", "area_percent_of_strongest": 100, "kinetic_energy_and_motion": "O 100%; stretches Nb–O and Mg–O"}], "optical_modes_by_where_symmetry_allows_them": {"Raman and infrared": "27A"}, "mean_electronic_permittivity": 4.31}, "ground_state": {"method": "r²SCAN", "program": "dft", "energy_above_hull_meV_per_atom": 87, "magnetic_order": "none"}, "notes_on_the_results": {"notes": ["In the vibration at 751 cm⁻¹, with the largest move of an atom taken as 0.1 Å, the first-order changes of length include +0.05 to +0.10 Å for Nb–O (1.95 to 2.03 Å long, and changing most at 1.95), −0.09 to −0.04 Å for Mg–O (2.08 to 2.20 Å long, and changing most at 2.09) and −0.03 to 0.00 Å for Y–O (2.30 to 2.42 Å long, and changing most at 2.39).", "For the three strongest lines, the sites with at least 15% of the kinetic energy are: O4 (26%), O1 (18%), O6 (18%) and O2 (18%) in the A line at 751 cm⁻¹; O5 (30%), O2 (22%), O4 (21%) and O3 (20%) in the A line at 422 cm⁻¹; O6 (26%), O1 (22%) and O2 (16%) in the A line at 435 cm⁻¹. An element's sites are numbered in the structure's order.", "Polar modes are given at their transverse frequencies, with only the Raman area that is scattered within about 15 cm⁻¹ of those. Their longitudinal and oblique waves scatter at other frequencies, up to 759 cm⁻¹, and are left out of the lines, the total and the shares."]}, "run_times": {"this_property": ["r²SCAN DFPT Γ-point phonons, permittivity and Born charges with their ground state (10 atoms, 4×4×4 k-mesh, further k-points of its own for the field's response): 26 s on 16 vCPUs (Intel Xeon).", "r²SCAN DFPT Raman tensors and χ⁽²⁾ with their ground state (10 atoms, 3×3×3 k-mesh, 5×5×5 k-mesh for the density and further k-points of its own for the field's response): 29 s on 16 vCPUs (AMD EPYC).", "Together these used 15 vCPU-minutes."]}}